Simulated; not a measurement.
{"formula": "Al2SiO5", "space_group": "Pnnm", "property": "spin–orbit splittings at the band edges", "method": {"name": "r²SCAN with spin–orbit coupling", "program": "dft", "known_error": "In our tests on 11 semiconductors with no atom heavier than tellurium, r²SCAN's split-off energies were typically 5% under the measured ones (in Carrier and Wei, arXiv:cond-mat/0403409), while its gaps are usually too narrow, and its spin splittings have had only one test against measurement (Sakano et al., arXiv:1205.3005)."}, "notes": ["The bands, and so the gap, were made self-consistent with spin–orbit coupling, with no atom moved.", "The crystal has an inversion, which with time reversal keeps every level twofold, so no band's spins are split.", "The remaining notes are on the crystal's structure and ground state.", "The gap in r²SCAN is typically 20 to 30% too narrow, by our tests."], "values": {"r²SCAN_gap_without_the_coupling_eV": 5.67, "r²SCAN_gap_with_the_coupling_eV": 5.67, "valence_top_at": "Γ", "conduction_bottom_at": "Γ", "valence_spin_splitting_meV": 0, "valence_spin_splitting_coefficient_α_eV_Å": 0, "conduction_spin_splitting_meV": 0, "conduction_spin_splitting_coefficient_α_eV_Å": 0}, "measured": ["Measured: band gap 9.2 eV (andalusite, 300 K, normal-incidence specular reflectance)."], "structure": {"cell": {"a": 7.791, "b": 7.897, "c": 5.558}, "sites": [["Al", "4e", 0, 0, 0.2418], ["Al", "4g", 0.1297, 0.3612, 0], ["Si", "4g", 0.2462, 0.7484, 0], ["O", "4g", 0.0773, 0.1371, 0], ["O", "4g", 0.1029, 0.5999, 0], ["O", "4g", 0.4247, 0.6376, 0], ["O", "8h", 0.2298, 0.8666, 0.2396]], "relaxed_in": "r²SCAN", "starting_structure": "a measured one from the Crystallography Open Database"}, "ground_state": {"method": "r²SCAN", "program": "dft", "energy_above_hull_meV_per_atom": 0, "magnetic_order": "none"}, "notes_on_the_results": {"notes": ["Without the coupling, neither edge is a threefold level that lies clear of the other bands, so no split-off energy is given."]}, "run_times": {"this_property": ["r²SCAN+SOC single point with band energies (32 atoms, 24 k-points, with a search for the band edges): 6.0 min on 16 vCPUs (AMD EPYC)."]}}